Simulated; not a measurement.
{"formula": "Rb2KAsO4", "space_group": "I-42m", "property": "orbital make-up of the electronic states", "method": {"name": "r²SCAN, with Löwdin's projections of the states", "program": "our DFT code", "known_error": "In our tests on 61 crystals, our DFT code and VASP agreed within 0.05 eV on a centre and 1 point on a share nine times in ten, but another choice of orbitals often changes a share by 10 to 60% of itself, and typically moves a centre by 0.1 eV, or by 0.3 for an early metal's d and 0.7 for a metal's p."}, "notes": ["Our DFT code projects the states on free atoms' orbitals, made orthogonal by Löwdin's method, and our own script averages over energy, so counts and shares are approximate.", "A shell's centre is the mean energy of the middle 80% of its filled states, over all its element's atoms, and its marks are the means around their 10% and 90% points. Its count includes its share of the bonds, so a formally empty shell has one too.", "What a shell has below the lowest energy that is counted, as in the 2s bands of N, O and F, is left out, so its count can be short.", "Energies are from the valence-band top, and states are counted down to −12 eV, or −17 for Rb 4p, K 3p and As 4s. A shell may have gaps between its marks, so its centre is a mean and needn't be a level. Weight in a distant band can pull a mark far out, and the centre too.", "The shares of the highest filled and the lowest empty state are means over any states that are degenerate with them. Those within 0.3 eV can differ, since a flatter band nearby can outweigh that state.", "These states are calculated without spin–orbit coupling, which would split Rb 4p.", "The remaining notes are on the crystal's structure and ground state.", "The gap in r²SCAN is typically 20 to 30% too narrow, by our tests."], "caution": "Some of these results are doubtful; see the notes after them.", "values": {"filled_shells": {"Rb 4p": {"electrons_per_atom": 5.9, "centre_eV": -9.34, "lower_mark_eV": -9.9, "upper_mark_eV": -9.0}, "K 3p": {"electrons_per_atom": 6.0, "centre_eV": -12.7, "lower_mark_eV": -12.8, "upper_mark_eV": -12.5}, "As 4s": {"electrons_per_atom": 0.5, "centre_eV": -7.09, "lower_mark_eV": -8.0, "upper_mark_eV": -7.0}, "As 4p": {"electrons_per_atom": 1.2, "centre_eV": -3.67, "lower_mark_eV": -3.8, "upper_mark_eV": -3.1}, "O 2p": {"electrons_per_atom": 5.1, "centre_eV": -1.46, "lower_mark_eV": -4.4, "upper_mark_eV": -0.2}}, "shares_within_0.3_eV_of_the_valence_band_top_percent": {"O 2p": 97, "the rest": 3}, "shares_within_0.3_eV_of_the_conduction_band_bottom_percent": {"O 2p": 6, "As 4s": 2, "the rest": 92}, "shares_of_the_highest_filled_state_percent": {"O 2p": 97, "the rest": 3}, "shares_of_the_lowest_empty_state_percent": {"O 2p": 4, "As 4s": 2, "the rest": 95}}, "structure": {"cell": {"a": 6.866, "c": 6.98}, "sites": [["Rb", "4d", 0, 0.5, 0.25], ["K", "2a", 0, 0, 0], ["As", "2b", 0, 0, 0.5], ["O", "8i", 0.1426, 0.1426, 0.3582]], "relaxed_in": "r²SCAN", "starting_structure": "a calculated one from the Open Quantum Materials Database"}, "ground_state": {"method": "r²SCAN", "program": "our DFT code", "energy_above_hull_meV_per_atom": 86, "magnetic_order": "none"}, "notes_on_the_results": {"notes": ["The highest energy at which Rb 4p holds most of the states is −8.95 eV, and the next band begins 1.65 eV above that. The highest energy at which K 3p holds most of the states is −12.50 eV, and the next band begins 2.30 eV above that.", "The rest of the states lies in shells that aren't named, such as most elements' outer s, or in no orbital, as between the atoms. At the conduction-band bottom it is so large that the named shells are a poor description. Most metals' empty p shells aren't projected on, so their neighbours' counts and shares take in part of that weight."]}, "run_times": {"this_property": ["Our DFT code, r²SCAN single point with density of states (8 atoms, 5×5×5 k-mesh, 12×12×12 k-mesh for the density of states): 20 s on 16 vCPUs (Intel Xeon)."]}}